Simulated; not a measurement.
{"fragment": "Cp", "formula": "C5H5", "abbreviations": {"Cp": "cyclopentadienyl, C5H5"}, "face": "NbSi₂(10-12)", "about": "Part of a network of reactions for the thermal atomic layer deposition of NbSi2 on itself. The slab was cut from the crystal at rev-vdW-DF2's lattice (a = 4.810, c = 6.607 Å), and is 7.6 Å thick, with its lowest 52% of atoms held and Si outermost. In rev-vdW-DF2 it had the lowest surface energy, by only 1 to 3%, of 24 endings of 6 low-index faces that aren't polar, each in its smallest cell, at chemical potentials midway between those of the film's equilibria with its two neighbouring solids. In rev-vdW-DF2's tests of this slab with Cl, CO and an adatom, a finer k-mesh than the energies' moved an energy of adsorption by up to 0.006 eV (0.5%), a wider cell (where the site was the same) by 0.01 eV (1.0%), and more held layers by 0.03 eV (2.5%), where the percentages are of those energies' mean size.", "method": "Plane-wave PAW DFT. rev-vdW-DF2 made the structures and vibrations, from starts that learned potentials proposed, and r²SCAN+rVV10, optB88-vdW and RPBE are single points on those structures. optB88-vdW is close kin to rev-vdW-DF2, so their agreement shows little, and RPBE has no dispersion, so it binds large fragments too weakly. A star marks what is adsorbed. Each fragment is alone in its cell on a clean face, where a film that grows is crowded and rough. Energies are electronic, with no zero-point energy unless they say so. The slab is Nb27Si60, with its lowest 45 atoms held, in a cell of 1.53 nm² by 22.5 Å, with a dipole correction. Its k-mesh is 2×2 shifted for structures and 3×3 shifted for energies, which are extrapolated from a Gaussian smearing of 0.2 eV. Each energy had a search for lower electronic states. rev-vdW-DF2's also tested for a magnet, and the other methods have spin only where it found one. Free molecules and solids were relaxed in rev-vdW-DF2 too, in cells and meshes of their own, and each method has one cutoff for them and the slab. Atoms count as bonded within 1.22 times the sum of their covalent radii plus 0.1 Å, and hollows of different stacking aren't told apart. Wavenumbers are with the slab held still, so by the reduced mass the stretch of a bond to one of its atoms is too low, by up to about half where that atom is much the lighter.", "search": "The learned potential PET-MAD relaxed 112 starts, which were made by docking it at random sites. It then tried 96 changes to the lowest. Another learned potential relaxed 144 more starts. DFT relaxed 5 of the proposed structures.", "known_errors": ["Against 9 binding energies of H, O and small molecules on Ru, Rh and Ir, derived from measurements, the mean absolute error was 0.33 eV (29% of the mean size) in rev-vdW-DF2, 0.49 (43%) in r²SCAN+rVV10, 0.33 (29%) in optB88-vdW and 0.29 (25%) in RPBE. In rev-vdW-DF2, all of them were too strong. RPBE's error is mostly that of NH₃ and two alkanes, which it binds too weakly or not at all. In rev-vdW-DF2, 7 differences between them of over 0.2 eV (0.61 on average) were 25% off, and 100% had the right sign. So rev-vdW-DF2 missed our pass mark (0.2 eV and 25%, with differences under 50% off and 85% right in sign). Trends between faces are barely tested. No measured case had a halogen, a precursor or a large ligand, or was on Mo or a compound.", "A random 75 early fragments were searched again, about three times as hard and from another seed. In rev-vdW-DF2 that found a state over 0.1 eV lower (3% of a mean formation energy) in 6 of them, by at most 0.8 eV. The larger ones among them had had about 50 to 65 starts on PET-MAD, where later ones have 112."], "first_starts_that_became_something_else_on_PET-MAD": {"cyclo[CCHCHCHCH]* + H*": 1}, "formation_energy_eV": {"reaction": "5 CH4(g) → (Cp)* + 7.5 H2(g)", "rev-vdW-DF2": 5.09, "r²SCAN+rVV10": 5.72, "optB88-vdW": 5.09, "RPBE": 6.54, "range": "1.45 eV, 26% of their mean size (0.63 eV without RPBE)", "signs": "agree"}, "in_rev-vdW-DF2": {"bonded": "C to 1 Nb (×2); C to 1 Si", "bonds_to_the_slab_Å": {"C1–Nb(s)": [2.77], "C3–Nb(s)": [2.63], "C5–Si(s)": [1.95]}, "own_bonds_Å": {"C1–C3": 1.41, "C3–C5": 1.5, "C5–C7": 1.47, "C1–C9": 1.45, "C7–C9": 1.37}, "bader_charge_e": -0.65, "bader_charges_e": {"C1": -0.11, "C3": -0.2, "C5": -0.56, "C7": -0.04, "C9": -0.03}, "work_function_eV": {"clean": 4.98, "with_it": 4.55}, "d_band_centre_of_the_bonded_atoms_when_clean_eV": 0.64, "largest_move_of_a_slab_atom_Å": 0.28, "poses_and_their_eV_above_it_on_the_structures_mesh": [["C to 1 Nb (×2); C to 1 Si", 0.0], ["C to 1 Nb (×2); C to 1 Si", 0.12], ["C to 1 Nb; C to 1 Si", 0.22], ["C to 1 Nb; C to 1 Nb and 1 Si; C to 1 Si", 0.25]], "structure_Å": "C1 0.00 0.00 2.06; H2 -0.61 0.90 2.17; C3 1.35 -0.02 1.67; H4 2.02 0.84 1.62; C5 1.85 -1.42 1.85; H6 2.87 -1.58 2.21; C7 0.73 -2.13 2.49; H8 0.76 -3.19 2.75; C9 -0.35 -1.30 2.57; H10 -1.34 -1.58 2.94; Nb(s) 0.21 0.31 -0.68; Si(s) 1.76 -1.82 -0.06"}, "run_times": ["a search for a fragment's poses with the learned potential PET-MAD (97 atoms): 719 s on 16 vCPUs (AMD EPYC).", "relaxations with a learned potential, and not DFT (97 atoms): 8 s on one shared H100.", "rev-vdW-DF2 relaxation of a slab, 6 runs (87 to 97 atoms): 33 to 344 s each on 16 vCPUs (AMD EPYC, Intel Xeon).", "rev-vdW-DF2 single point on a slab, with a search for lower electronic states, 3 runs (87 to 97 atoms): 16 to 245 s each on 16 vCPUs (AMD EPYC).", "r²SCAN+rVV10 single point on a slab, with a search for lower electronic states, 2 runs (87 to 97 atoms): 126 to 349 s each on 16 vCPUs (AMD EPYC, Intel Xeon).", "optB88-vdW single point on a slab, with a search for lower electronic states, 2 runs (87 to 97 atoms): 36 to 55 s each on 16 vCPUs (AMD EPYC).", "RPBE single point on a slab, with a search for lower electronic states, 2 runs (87 to 97 atoms): 31 to 39 s each on 16 vCPUs (AMD EPYC).", "rev-vdW-DF2 force constants of an adsorbate by finite differences in the DFT code, 2 runs (97 atoms): 453 to 594 s each on 16 vCPUs (AMD EPYC)."]}